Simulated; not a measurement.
{"formula": "PdTe2", "space_group": "P-3m1", "property": "relaxed structure and ground state", "method": {"name": "PBE", "program": "dft", "in_general": "The crystal is relaxed with density functional theory in a plane-wave PAW code, using PBE, a GGA functional, with spin. DFT starts from a learned potential's guess (PET-MAD or PET-OMat) where that lies near the starting structure, and from the starting structure too where the guess goes far. A few collinear magnetic orders are tried wherever a moment survives, and the relaxation keeps the starting symmetry unless such an order lowers it. All this is at 0 K, for perfectly ordered crystals, without zero-point energy, spin–orbit coupling, a Hubbard U or long-range dispersion forces."}, "values": {"volume_Å3_per_atom": 25.3, "density_g_per_cm3": 7.91, "formation_energy_eV_per_atom": -0.328, "band_gap_eV": 0.0, "magnetic_order": "none"}, "structure": {"cell": {"a": 4.103, "c": 5.207}, "sites": [["Pd", "1a", 0, 0, 0], ["Te", "2d", "1/3", "2/3", 0.2626]], "relaxed_in": "PBE", "starting_structure": "a measured one from the Crystallography Open Database", "before_relaxation": {"space_group": "P-3m1", "cell": {"a": 4.024, "c": 5.113}, "sites": [["Pd", "1a", 0, 0, 0], ["Te", "2d", "1/3", "2/3", 0.2663]]}}, "measured": ["Measured at 113 K: a = 4.024 Å and c = 5.113 Å (Pell et al., Acta Crystallographica C, 1996; COD 2004955). The relaxed volume is 5.9% larger. In the measured cell, the relaxed fractional coordinates put every atom within 0.02 Å of its measured place."], "notes_on_the_results": {"notes": ["Relaxed PdTe₂: space group P-3m1, 3 atoms in the primitive cell, 25.30 Å³ per atom, 7.91 g/cm³", "Neighbours: Pd has 6 Te at 2.74 Å [PdTe₆ octahedron, angles 83 to 97°]. Te has 3 Pd at 2.74 Å.", "The strongest bonds, judged by their lengths, form layers, and the shortest contact between those is Te–Te at 3.42 Å.", "Formation energy: −0.328 eV per atom, from fcc Pd (space group Fm-3m) and trigonal Te (space group P3_121).", "Magnetism: no moments. No lower state came from starting with parallel or opposed spins.", "Band gap (PBE): none, so it is a metal. The density of states at the Fermi level, averaged over about 0.1 eV, is 0.50 per eV per atom."]}, "run_times": {"this_calculation": ["PBE single point, 10 runs: from 4 s (3 atoms, 525 k-points, spin-polarised, light settings) to 22 s (6 atoms, 288 k-points, spin-polarised, light settings) on 4 vCPUs, summing to 75 s.", "PBE relaxation (3 atoms, 486 k-points, 6 steps): 16 s on 4 vCPUs (Intel Xeon).", "PBE relaxation (3 atoms, 3,328 k-points, 5 steps): 14 s on 16 vCPUs (Intel Xeon).", "PBE single point with band energies (3 atoms, 800 k-points, bands at 359 k-points): 15 s on 4 vCPUs (Intel Xeon).", "Together these used 11 vCPU-minutes."]}}